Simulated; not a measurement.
{"formula": "La7YAl8O24", "space_group": "Pm-3m", "property": "Bader charges", "method": {"name": "r²SCAN, with Bader's analysis of the density", "program": "our DFT code", "known_error": "In our tests on over 100 crystals, our DFT code's and VASP's mean charges of an element differed by 0.01 e in the median, and by about 0.3 e at most, in perchlorates, where our DFT code's match a calculation with all the electrons."}, "notes": ["A Bader charge is not an oxidation state: in a salt it's usually smaller, and in an alloy it also counts how the atoms share the space.", "Our own script averages the atoms' charges, and gives any maximum of the density on a bond between two like atoms of a non-metal or metalloid to those atoms.", "The remaining notes are on the crystal's structure and ground state.", "The gap in r²SCAN is typically 20 to 30% too narrow, by our tests."], "values": {"mean_charges_e": {"La": 2.15, "Y": 2.27, "Al": 2.6, "O": -1.59}, "mean_basin_volumes_Å3": {"La": 16.5, "Y": 12.7, "Al": 3.0, "O": 11.6}}, "structure": {"cell": {"a": 7.549}, "sites": [["La", "1a", 0, 0, 0], ["La", "3c", 0, 0.5, 0.5], ["La", "3d", 0.5, 0, 0], ["Y", "1b", 0.5, 0.5, 0.5], ["Al", "8g", 0.2514, 0.2514, 0.2514], ["O", "12i", 0, 0.2506, 0.2506], ["O", "12j", 0.5, 0.253, 0.253]], "relaxed_in": "r²SCAN", "starting_structure": "a calculated one from the Materials Project"}, "ground_state": {"method": "r²SCAN", "program": "our DFT code", "energy_above_hull_meV_per_atom": 20, "magnetic_order": "none"}, "run_times": {"this_property": ["Our DFT code, r²SCAN single point with Bader charges (40 atoms, 5×5×5 k-mesh): 30 s on 4 vCPUs (AMD EPYC)."]}}